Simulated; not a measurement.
{"formula": "YbPo", "space_group": "Fm-3m", "property": "Bader charges", "method": {"name": "r²SCAN+rVV10, with Bader's analysis of the density", "program": "our DFT code", "known_error": "In our tests on over 100 crystals, our DFT code's and VASP's mean charges of an element differed by 0.01 e in the median, and by about 0.3 e at most, in perchlorates, where our DFT code's match a calculation with all the electrons."}, "notes": ["A Bader charge is not an oxidation state: in a salt it's usually smaller, and in an alloy it also counts how the atoms share the space.", "Our own script averages the atoms' charges, and gives any maximum of the density on a bond between two like atoms of a non-metal or metalloid to those atoms.", "Electrons between the atoms, as in an electride, count as an atom's unless the density has a maximum there.", "The values leave out spin–orbit coupling.", "The remaining notes are on the crystal's structure and ground state.", "Nearly all the compounds of Po from which the hull is built are copies of like elements' compounds, so a missing competing phase is likelier than usual.", "r²SCAN binds trivalent Yb too weakly, by about 0.6 eV for each Yb atom beyond its usual error, and divalent YbCl₂ by 0.4, in our tests against measurement. It also puts Yb's filled 4f levels too high, which narrows the gap of a compound of divalent Yb or closes it."], "caution": "The crystal's structure or ground state is in some doubt; see the notes after the results.", "values": {"mean_charges_e": {"Yb": 1.39, "Po": -1.39}, "mean_basin_volumes_Å3": {"Yb": 18.6, "Po": 47.1}}, "structure": {"cell": {"a": 6.407}, "sites": [["Yb", "4a", 0, 0, 0], ["Po", "4b", 0.5, 0.5, 0.5]], "relaxed_in": "r²SCAN+rVV10", "starting_structure": "a measured one from the Crystallography Open Database"}, "ground_state": {"method": "r²SCAN+rVV10", "program": "our DFT code", "energy_above_hull_meV_per_atom": 0, "magnetic_order": "none"}, "notes_on_the_results": {"notes": ["The remaining notes are on the crystal's structure and ground state.", "Its volume ends 6% smaller than in the measured structure from which it began, which is beyond the usual error.", "One compound that might be among its lowest competing phases, Yb₂Po₃ (structure by analogy, space group P2_1/m, with 30 atoms in its primitive cell), went uncalculated, so the energy above the hull may be too low.", "Spin–orbit coupling takes the ground state's density of states at the Fermi level from 0.28 to 4.67 per eV per atom. So large a change may come from a sharp peak, and is then unreliable."]}, "run_times": {"this_property": ["Our DFT code, r²SCAN+rVV10 single point with Bader charges (2 atoms, 15×15×15 k-mesh): 20 s on 4 vCPUs (AMD EPYC)."]}}